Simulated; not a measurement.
{"formula": "K2Mo2O7", "space_group": "P-1", "property": "relaxed structure and ground state", "method": {"name": "r²SCAN0", "program": "dft", "in_general": "The crystal is relaxed with density functional theory in a plane-wave PAW code, using r²SCAN0, a hybrid of r²SCAN with a quarter of exact exchange, with spin. DFT starts from a learned potential's guess (PET-MAD or PET-OMat) where that lies near the starting structure, and from the starting structure too where the guess goes far. A few collinear magnetic orders are tried wherever a moment survives, and the relaxation keeps the starting symmetry unless such an order lowers it. All this is at 0 K, for perfectly ordered crystals, without zero-point energy, spin–orbit coupling, a Hubbard U or long-range dispersion forces. Here r²SCAN relaxes each crystal first and searches its magnetic orders. r²SCAN0 then relaxes it again on a coarser k-mesh, and its energy is corrected to the usual mesh by the change that r²SCAN shows between the two. In HSE06, where we tested it, that leaves an error of about 2 meV per atom in an insulator, and up to 20 in a metal. Where both functionals give a crystal no moments and a gap of over 0.15 eV, and r²SCAN shows that the coarser mesh displaces its structure, that is corrected in the same way."}, "structure": {"cell": {"a": 6.95, "b": 7.206, "c": 7.534, "alpha": 82.15, "beta": 68.39, "gamma": 85.81}, "sites": [["K", "2i", 0.1951, 0.3381, 0.3433], ["K", "2i", 0.2608, 0.8806, 0.0646], ["Mo", "2i", 0.2547, 0.4115, 0.8054], ["Mo", "2i", 0.3275, 0.8504, 0.5543], ["O", "2i", 0.0073, 0.5912, 0.1514], ["O", "2i", 0.1213, 0.96, 0.7108], ["O", "2i", 0.2138, 0.7096, 0.4554], ["O", "2i", 0.3234, 0.2722, 0.9793], ["O", "2i", 0.3504, 0.6485, 0.7659], ["O", "2i", 0.3802, 0.3139, 0.5926], ["O", "2i", 0.4424, 0.0316, 0.3597]], "relaxed_in": "r²SCAN0", "starting_structure": "a measured one from the Crystallography Open Database", "before_relaxation": {"space_group": "P-1", "cell": {"a": 6.95, "b": 7.24, "c": 7.51, "alpha": 82.5, "beta": 68, "gamma": 88}, "sites": [["K", "2i", 0.191, 0.3342, 0.3467], ["K", "2i", 0.2627, 0.8816, 0.0627], ["Mo", "2i", 0.255, 0.4122, 0.8045], ["Mo", "2i", 0.328, 0.8496, 0.5528], ["O", "2i", 0.0159, 0.5869, 0.1488], ["O", "2i", 0.1211, 0.9584, 0.7163], ["O", "2i", 0.211, 0.7072, 0.4487], ["O", "2i", 0.3221, 0.2749, 0.9817], ["O", "2i", 0.3384, 0.6463, 0.7686], ["O", "2i", 0.3829, 0.3165, 0.5852], ["O", "2i", 0.4449, 0.0365, 0.355]]}}, "values": {"volume_Å3_per_atom": 15.79, "density_g_per_cm3": 3.65, "formation_energy_eV_per_atom": -2.177, "band_gap_eV": 6.09, "least_direct_gap_eV": 6.09, "magnetic_order": "none"}, "measured": ["Measured at an unlisted temperature: a = 6.950 Å, b = 7.240 Å, c = 7.510 Å, α = 82.50°, β = 68.00° and γ = 88.00° (Kristallografiya 16, 742, 1971; COD 1530332). The relaxed volume is the same. In the measured cell, the relaxed fractional coordinates put every atom within 0.08 Å of its measured place."], "notes_on_the_results": {"notes": ["Relaxed K₂Mo₂O₇: space group P-1, 22 atoms in the primitive cell, 15.79 Å³ per atom, 3.65 g/cm³", "Neighbours: K1 has 8 O (7 at 2.62 to 2.96 and 1 at 3.35 Å) [1 more O at 3.53 Å]. K2 has 9 O at 2.68 to 3.26 Å. Mo1 has 4 O (2 at 1.73, 1 at 1.74 and 1 at 1.82 Å) [MoO₄ tetrahedron, angles 106 to 113°]. Mo2 has 6 O (3 at 1.71 to 1.81 and 3 at 2.05 to 2.26 Å) [MoO₆ octahedron, uneven bonds, angles 76 to 104°]. O1 has 1 Mo at 1.73 Å and 2 K at 2.68 and 2.73 Å. O2 has 1 Mo at 1.71 Å and 3 K (1 at 2.83, 1 at 3.13 and 1 at 3.35 Å). O3 and O4 have 1 Mo at 1.72 to 1.73 Å and 3 K at 2.65 to 2.94 Å. O5 has 2 Mo at 1.82 and 2.05 Å (124° apart) and 2 K at 2.84 and 2.96 Å. O6 has 2 Mo at 1.74 and 2.26 Å (140° apart) and 1 K at 2.62 Å. O7 has 2 Mo at 1.81 and 2.19 Å (103° apart) and 3 K (1 at 2.72, 1 at 3.11 and 1 at 3.26 Å). The shortest Mo–Mo distance is 3.15 Å, K–K 3.60 Å and K–Mo 3.73 Å.", "Formation energy: −2.177 eV per atom, from bcc K (space group Im-3m), bcc Mo (space group Im-3m) and O₂ molecules.", "Magnetism: no moments.", "r²SCAN had relaxed the crystal to 15.99 Å³ per atom.", "Band gap (r²SCAN0): 6.09 eV, direct, at a point near k = (0.41, −0.35, 0.48). The valence bands are as high at the zone-boundary point k = (0.5, 0.5, 0.5), to within 0.01 eV. On this structure r²SCAN's gap is 3.98 eV, and direct. Here k is in the reciprocal axes of the conventional cell."]}, "run_times": {"this_calculation": ["The learned potential PET-MAD, first guess at the structure, which DFT may not use (22 atoms): 13 s on 4 vCPUs (Intel Xeon).", "r²SCAN single point, 2 runs (22 atoms): 6 s (12 k-points) and 18 s (36 k-points, spin-polarised) on 4 vCPUs (AMD EPYC).", "r²SCAN single point, 2 runs (22 atoms, 120 k-points): 11 to 15 s each on 16 vCPUs.", "r²SCAN relaxation (22 atoms, 36 k-points, 7 steps): 85 s on 4 vCPUs (AMD EPYC 7R43).", "r²SCAN0 relaxation (22 atoms, 12 k-points, 8 steps): 45 s on 16 vCPUs (AMD EPYC).", "r²SCAN single point with band energies, 4 runs (22 atoms, 36 k-points): from 6 s (bands at 30 k-points) to 12 s (bands at 126 k-points) on 16 vCPUs, summing to 35 s.", "r²SCAN0 single point with band energies (22 atoms, 18 k-points, bands at 4 k-points): 31 s on 16 vCPUs (Intel Xeon).", "Together these used 45 vCPU-minutes."]}}